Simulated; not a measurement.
{"formula": "Y4Rh7Sb6", "space_group": "Im-3m", "property": "Mössbauer parameters", "of": {"nucleus": "121Sb"}, "method": {"name": "r²SCAN", "program": "dft", "known_error": "In our tests its isomer shifts missed 16 measured ones by 0.5 mm/s on average, and its quadrupole couplings missed 83 measured ones of various elements, three of them Sb's, by 10% in the median."}, "notes": ["The parameters are for atoms at rest. Velocities are for the γ ray of 37.13 keV. The coupling is eQVzz, for the ground level's tabulated quadrupole moment Q of −543 mb (Stone, IAEA, INDC(NDS)-0833, 2021).", "The isomer shift is against InSb, from the density at the nucleus by a straight line that is fitted to the measured shifts of 16 sites. In our tests that line put InSb itself at +0.47 mm/s, and not at zero. How well it ranks similar crystals hasn't been tested.", "Spin–orbit coupling is left out, which can move the gradients at and beside Sb. In our tests it moved some heavy elements' by next to nothing, and Bi's in Bi₂Se₃ by over half."], "values": {"sites": {"Sb": {"isomer_shift_mm_per_s": 1.6, "quadrupole_coupling_mm_per_s": -4.13, "Vzz_1e21_V_per_m2": 9.42, "asymmetry": 0, "Vzz_axis": "along ⟨100⟩ (towards a neighbouring Rh)"}}}, "structure": {"cell": {"a": 8.746}, "sites": [["Y", "8c", 0.25, 0.25, 0.25], ["Rh", "2a", 0, 0, 0], ["Rh", "12d", 0.25, 0, 0.5], ["Sb", "12e", 0.3185, 0, 0]], "relaxed_in": "r²SCAN", "starting_structure": "a calculated one from the Open Quantum Materials Database"}, "ground_state": {"method": "r²SCAN", "program": "dft", "energy_above_hull_meV_per_atom": 0, "magnetic_order": "none"}, "notes_on_the_results": {"notes": ["By Löwdin's projections, Sb's valence shell holds 1.50 s and 3.50 p electrons, of which the p orbital along the axis of Vzz holds 1.11 electrons, and the two across it 1.20 each on average. These counts move charge from anions to cations, so they compare only between sites with like neighbours, and to about 0.03 electron. In our tests an imbalance of under 0.2 electron followed the gradient poorly. In a few test crystals an s electron was worth about −19 mm/s of shift, and a p electron +1."]}, "run_times": {"this_property": ["r²SCAN single point with electric field gradients (17 atoms, 9×9×9 k-mesh): 6 s on 16 vCPUs (AMD EPYC).", "r²SCAN single point with electric field gradients (17 atoms, 7×7×7 k-mesh): 30 s on 4 vCPUs (Intel Xeon).", "r²SCAN single point (17 atoms, 7×7×7 k-mesh): 36 s on 4 vCPUs (Intel Xeon).", "Together these used 6.0 vCPU-minutes."]}}